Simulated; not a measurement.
{"formula": "TaNbGaC", "space_group": "P-6m2", "property": "plasma frequency and Fermi velocity", "method": {"name": "r²SCAN", "program": "The DFT code and BoltzTraP2 26.3.1", "known_error": "In our tests on 28 metals, its plasma frequencies missed the measured ones by 13% in the median and were mostly too high, most of all in the magnets Fe and FeSn, at 1.7 and 2.6 times the measured."}, "notes": ["BoltzTraP2 interpolated the bands from 340 irreducible k-points. The sums over the Fermi surface are at 300 K, without spin–orbit coupling. The plasma frequency is Drude's, unscreened. All electrons are taken to have one mean free path λ, which isn't calculated. Correlations that make electrons heavier are left out."], "values": {"plasma_frequency_eV": 4.7, "rms_fermi_velocity_1e5_m_per_s": 5.52, "resistivity_times_mean_free_path_1e-16_ohm_m2": 13.5, "lowest_plasma_frequency_eV": 2.71, "highest_plasma_frequency_eV": 5.43, "resistivity_times_mean_free_path_along_best_axis_1e-16_ohm_m2": 10.5, "resistivity_times_mean_free_path_along_worst_axis_1e-16_ohm_m2": 32.2}, "structure": {"cell": {"a": 3.122, "c": 13.564}, "sites": [["Ta", "2g", 0, 0, 0.3413], ["Nb", "2h", "1/3", "2/3", 0.1604], ["Ga", "1a", 0, 0, 0], ["Ga", "1d", "1/3", "2/3", 0.5], ["C", "2i", "2/3", "1/3", 0.2521]], "relaxed_in": "r²SCAN", "starting_structure": "a calculated one from the Open Quantum Materials Database"}, "ground_state": {"method": "r²SCAN", "program": "dft", "energy_above_hull_meV_per_atom": 9, "magnetic_order": "none"}, "notes_on_the_results": {"notes": ["The plasma frequency is 5.43 eV in the ab plane and 2.71 along c, with a root mean square of 4.70. On their own k-mesh, these sums have 0.40 states per eV and atom at the Fermi level.", "The resistivity times λ is 10.5 × 10⁻¹⁶ Ω m² in the ab plane and 32.2 along c, with a harmonic mean of 13.5."]}, "run_times": {"this_property": ["r²SCAN single point with band energies, 2 runs (8 atoms, 507 k-points): 16 s (bands at 81 k-points) and 22 s (bands at 144 k-points) on 4 vCPUs (AMD EPYC).", "r²SCAN single point with band energies, 3 runs (8 atoms, 507 k-points): from 10 s (bands at 340 k-points) to 15 s (bands at 320 k-points) on 16 vCPUs (AMD EPYC), summing to 39 s.", "BoltzTraP2, band interpolation and Boltzmann transport, 3 runs (8 atoms, 5 bands): from 6 s (144 irreducible k-points) to 7 s (340 irreducible k-points) on 4 vCPUs (AMD EPYC), summing to 20 s.", "Together these used 14 vCPU-minutes."]}}